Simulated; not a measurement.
{"formula": "CaLa2Pt2", "space_group": "P4/mbm", "property": "Bader charges", "method": {"name": "r²SCAN, with Bader's analysis of the density", "program": "our DFT code", "known_error": "In our tests on over 100 crystals, our DFT code's and VASP's mean charges of an element differed by 0.01 e in the median, and by about 0.3 e at most, in perchlorates, where our DFT code's match a calculation with all the electrons."}, "notes": ["A Bader charge is not an oxidation state: in a salt it's usually smaller, and in an alloy it also counts how the atoms share the space.", "Our own script averages the atoms' charges, and gives any maximum of the density on a bond between two like atoms of a non-metal or metalloid to those atoms.", "Electrons between the atoms, as in an electride, count as an atom's unless the density has a maximum there.", "The values leave out spin–orbit coupling."], "caution": "Some of these results are doubtful; see the notes after them.", "values": {"mean_charges_e": {"Ca": null, "La": 1.36, "Pt": -1.84}, "mean_basin_volumes_Å3": {"Ca": 17.6, "La": 23.9, "Pt": 32.7}, "electrons_outside_the_atoms_per_formula_unit": null}, "structure": {"cell": {"a": 8.047, "c": 4.102}, "sites": [["Ca", "2a", 0, 0, 0], ["La", "4h", 0.1595, 0.6595, 0.5], ["Pt", "4g", 0.3605, 0.8605, 0]], "relaxed_in": "r²SCAN", "starting_structure": "a calculated one from the Open Quantum Materials Database"}, "ground_state": {"method": "r²SCAN", "program": "our DFT code", "energy_above_hull_meV_per_atom": 18, "magnetic_order": "none"}, "notes_on_the_results": {"notes": ["The density has maxima away from the nuclei, whose 0.13 electrons per formula unit belong to no atom.", "Some are so faint that a small change of the density could remove them. Ca has +1.08 e with them and about +0.96 without, so its charge is not settled."]}, "run_times": {"this_property": ["Our DFT code, r²SCAN single point with Bader charges (10 atoms, 350 k-points): 35 s on 4 vCPUs (AMD EPYC)."]}}